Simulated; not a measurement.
{"formula": "Nb3In", "space_group": "Pm-3n", "property": "Raman spectrum", "method": {"name": "harmonic modes at Γ, from force constants by perturbation theory in r²SCAN", "program": "The DFT code, with our own scripts for the modes and their symmetries", "known_error": "In our tests on 8 metals, half of 23 measured Raman lines were met within 2.1%, but three were 13 to 15% off."}, "notes": ["The lines' areas aren't calculated.", "The k-points can move a metal's low modes far: in our tests a denser mesh raised one by half in one metal, and made a large imaginary one real in another.", "The remaining notes are on the crystal's structure and ground state.", "A real form can lie above another if it is made at high pressure or temperature. DFT can also misrank two forms, as r²SCAN puts rutile above anatase, and hcp Co above bcc."], "caution": "Some of these results are doubtful; see the notes after them.", "values": {"lines_allowed_by_symmetry": 2, "strongest_line_cm-1": null, "strongest_line_percent_of_area": null, "strongest_line_efficiency_1e-9_per_cm_per_sr": null, "total_efficiency_1e-9_per_cm_per_sr": null, "lines": [{"frequency_cm-1": 124, "symmetry": "T2g", "kinetic_energy_and_motion": "Nb 100%"}, {"frequency_cm-1": 177, "symmetry": "Eg", "kinetic_energy_and_motion": "Nb 100%"}], "optical_modes_by_where_symmetry_allows_them": {"Raman": "Eg + T2g", "infrared": "2T1u", "neither Raman nor infrared": "A2g + T1g + 2T2u"}}, "structure": {"cell": {"a": 5.306}, "sites": [["Nb", "6c", 0.25, 0, 0.5], ["In", "2a", 0, 0, 0]], "relaxed_in": "r²SCAN", "starting_structure": "a measured one from the Crystallography Open Database"}, "ground_state": {"method": "r²SCAN", "program": "dft", "energy_above_hull_meV_per_atom": 33, "magnetic_order": "none"}, "notes_on_the_results": {"notes": ["In r²SCAN the crystal has no gap, so any laser would be in resonance.", "Its harmonic spectrum, by frozen waves, has a mode of 57i cm⁻¹ at X, so the crystal may distort at 0 K, and all of this is for the undistorted structure.", "The remaining notes are on the crystal's structure and ground state.", "The crystal lies 33 meV per atom above another structure of this formula, one from Alexandria in space group P4/mmm."]}, "run_times": {"this_property": ["r²SCAN DFPT Γ-point phonons with their ground state (8 atoms, 686 k-points): 2.7 min on 16 vCPUs (AMD EPYC)."]}}